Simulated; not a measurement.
{"formula": "SrLa3Au4", "space_group": "P4/mmm", "property": "Bader charges", "method": {"name": "r²SCAN, with Bader's analysis of the density", "program": "our DFT code", "known_error": "In our tests on over 100 crystals, our DFT code's and VASP's mean charges of an element differed by 0.01 e in the median, and by about 0.3 e at most, in perchlorates, where our DFT code's match a calculation with all the electrons."}, "notes": ["A Bader charge is not an oxidation state: in a salt it's usually smaller, and in an alloy it also counts how the atoms share the space.", "Our own script averages the atoms' charges, and gives any maximum of the density on a bond between two like atoms of a non-metal or metalloid to those atoms.", "Electrons between the atoms, as in an electride, count as an atom's unless the density has a maximum there.", "The values leave out spin–orbit coupling."], "structure": {"cell": {"a": 5.35, "c": 7.538}, "sites": [["Sr", "1a", 0, 0, 0], ["La", "1b", 0, 0, 0.5], ["La", "1c", 0.5, 0.5, 0], ["La", "1d", 0.5, 0.5, 0.5], ["Au", "4i", 0, 0.5, 0.2604]], "relaxed_in": "r²SCAN", "starting_structure": "a calculated one from the Alexandria database"}, "values": {"mean_charges_e": {"Sr": 1.35, "La": 1.5, "Au": -1.46}, "mean_basin_volumes_Å3": {"Sr": 19.0, "La": 22.8, "Au": 32.1}}, "ground_state": {"method": "r²SCAN", "program": "our DFT code", "energy_above_hull_meV_per_atom": 55, "magnetic_order": "none"}, "run_times": {"this_property": ["Our DFT code, r²SCAN single point with Bader charges (8 atoms, 392 k-points): 20 s on 4 vCPUs (AMD EPYC)."]}}